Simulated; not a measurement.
{"series": "The resistance of the (41-52) twin boundary in WC type conductors", "what_changes": "the conductor, and with it any crystal structure and the boundary's lowest form, such as which element lies on its plane", "about": "These values are gathered from the members' own records, and the series may have further members that aren't given here. A pair of members is compared in the methods that have both. The methods disagree on it if two put it in opposite orders, each by more than any stated margin, and it's otherwise too close to tell if one is within that margin. Signs are counted likewise. A percentage is null where the mean size is within the margin. Agreement between methods doesn't show that they're right.", "quantities": [{"quantity": "the specific resistance at 300 K, in fΩ m²", "methods_and_checks": [{"for": ["MoP (WC type)", "TaN (WC type)"], "about": "Landauer transmission from plane-wave DFT, in r²SCAN, PBEsol and LAK (the meta-GGA of Lebeda, Aschebrock and Kümmel), across one flat, ordered boundary that r²SCAN relaxed from potentials' proposals. The resistance leaves out the perfect crystals' ballistic one. We found no usable measurement of the resistance of a boundary or fault in such a compound. On elemental metals' clean boundaries this method missed its lab check, as in earlier studies, since real polycrystals resisted up to several times as much."}, {"for": ["WC (WC type)"], "about": "Landauer transmission from plane-wave DFT, in r²SCAN, PBEsol, LAK (the meta-GGA of Lebeda, Aschebrock and Kümmel) and PBEsol+SOC (with spin–orbit coupling), across one flat, ordered boundary that r²SCAN relaxed from potentials' proposals. The resistance leaves out the perfect crystals' ballistic one. We found no usable measurement of the resistance of a boundary or fault in such a compound. On elemental metals' clean boundaries this method missed its lab check, as in earlier studies, since real polycrystals resisted up to several times as much."}], "members": [{"member": "MoP (WC type)", "r²SCAN": 2.72, "PBEsol": 2.55, "LAK": 2.9}, {"member": "TaN (WC type)", "note": "Few or none of the search's random starts led straight to this form, so a lower one may well exist. In r²SCAN, PBEsol and LAK: a crystal has few channels. ", "r²SCAN": 91.5, "PBEsol": 60.9, "LAK": 102.0}, {"member": "WC (WC type)", "r²SCAN": 7.72, "PBEsol": 7.14, "LAK": 8.34, "PBEsol+SOC": 7.58}], "agreement": {"margin": 0.02, "all methods": {"on_each_member's_sign": {"agree": 3, "disagree": 0}, "on_each_pair's_order": {"agree": 3, "disagree": 0}}, "PBEsol against r²SCAN": {"on_each_member's_sign": {"agree": 3, "disagree": 0}, "on_each_pair's_order": {"agree": 3, "disagree": 0}, "mean_difference": -10.5, "mean_absolute_difference_as_percent_of_the_mean_size": 30.8, "mean_absolute_difference_in_changes_between_members_as_percent_of_their_mean_size": 34.3}, "LAK against r²SCAN": {"on_each_member's_sign": {"agree": 3, "disagree": 0}, "on_each_pair's_order": {"agree": 3, "disagree": 0}, "mean_difference": 3.77, "mean_absolute_difference_as_percent_of_the_mean_size": 11.1, "mean_absolute_difference_in_changes_between_members_as_percent_of_their_mean_size": 11.6}}}]}